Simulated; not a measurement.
{"formula": "LaVO3", "space_group": "P2_1/c", "property": "band gap", "method": {"name": "HSE06, without phonons or spin–orbit coupling", "program": "dft", "known_error": "In our tests on seven magnetic oxides of Ti or V, HSE06's gap was 0.9 to 2.2 eV wider than the measured one."}, "notes": ["Excitations within a partly filled d shell can absorb light far below this gap.", "Coordinates of k are in the reciprocal axes of the conventional cell.", "The remaining notes are on the crystal's structure and ground state.", "r²SCAN+U can choose the wrong magnetic order, or give one to a crystal that really has none.", "With a U, an order of the d orbitals can distort a crystal far more than it really does."], "caution": "The crystal's structure or ground state is in some doubt; see the notes after the results.", "values": {"band_gap_eV": 2.76, "gap_type": "direct", "valence_top_at": "zone-boundary point k = (0, 0.5, 0.5)", "conduction_bottom_at": "zone-boundary point k = (0, 0.5, 0.5)", "least_direct_gap_eV": 2.76, "sizes_of_the_largest_moments_within_atomic_spheres_μB": {"V": 1.49}}, "measured": ["The measured optical gap is 1.1 eV, at an unstated temperature, taken here to be of the form with space group Pnma (quoted by Stübinger et al., arXiv:2105.12472, 2021).", "A measured optical gap includes the effect of vibrations, which usually narrow it, by as much as 1 eV in the widest gaps. The exciton's binding lowers it too, and only some calculations include that. It can lie above a calculated one where the gap is indirect or forbidden, or where it is read from a Tauc plot, which depends on the kind of transition that is assumed.", "Measured on LaVO3 (perovskite, Pnma): optical gap 1.0 eV (approximate value).", "Measured on LaVO3 (Pnma): optical gap 1.0 eV (indirect absorption edge, approximate).", "Measured: ordered moment 1.3 μB (monoclinic, for V)."], "structure": {"cell": {"a": 7.739, "b": 5.579, "c": 5.63, "beta": 90.21}, "sites": [["La", "4e", 0.2501, 0.0086, 0.4647], ["V", "2a", 0, 0, 0], ["V", "2b", 0.5, 0, 0], ["O", "4e", 0.0395, 0.2179, 0.7082], ["O", "4e", 0.25, 0.5729, 0.5134], ["O", "4e", 0.4599, 0.2096, 0.7196]], "relaxed_in": "r²SCAN+U (U = 1 eV on V)", "starting_structure": "a measured one from the Crystallography Open Database"}, "ground_state": {"method": "r²SCAN+U", "program": "dft", "energy_above_hull_meV_per_atom": 0, "band_gap_eV": 1.36, "magnetic_order": "antiferromagnetic"}, "notes_on_the_results": {"notes": ["The remaining notes are on the crystal's structure and ground state.", "The crystal's structure is within 0.1 Å of space group Pnma.", "The crystal's relaxation began in space group Pnma with 20 atoms in the primitive cell, and didn't keep that symmetry.", "The lowest calculated mixture of competing phases rests on the fitted energy of V, with which that metal's compounds are usually off by 0.1 eV for each of its atoms, and seldom by over 0.3. Alloys and other metal-rich compounds of V are left out in r²SCAN+U, and one of them might lower the mixture."]}, "run_times": {"this_property": ["HSE06 single point with band energies, 2 runs (20 atoms, 36 k-points, bands at 6 k-points, spin-polarised): 21 to 23 min each on 16 vCPUs (Intel Xeon).", "PBEsol+U single point (20 atoms, 12 k-points, spin-polarised): 21 s on 4 vCPUs (Intel Xeon).", "PBEsol+U single point (20 atoms, 12 k-points, spin-polarised): 8 s on 16 vCPUs (Intel Xeon).", "PBEsol+U search for the lowest filling of the orbitals (20 atoms, 12 k-points, spin-polarised, light settings): 3.5 min on 4 vCPUs (Intel Xeon).", "Together these used 12 vCPU-hours."]}}